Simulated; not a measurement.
{"formula": "La2Ni3PtGe4", "space_group": "P-4m2", "property": "electric field gradients and quadrupole couplings", "method": {"name": "r²SCAN", "program": "our DFT code", "known_error": "These runs use our DFT code's usual PAW data, as the ground state did."}, "notes": ["The gradients are for atoms at rest. Vzz is the tensor's principal value of largest size. A coupling is the size of eQVzz/h, for the isotope's tabulated quadrupole moment Q (Stone, IAEA, INDC(NDS)-0833, 2021). A site's number counts its element's sites in the structure's order.", "Spin–orbit coupling is left out, which can move the gradients at and beside Pt. In our tests it moved some heavy elements' by next to nothing, and Bi's in Bi₂Se₃ by over half.", "We haven't compared a gradient at Pt with measurement, so the known error doesn't cover it.", "The gradients are those of the magnetic state, whose order, uneven filling of the orbitals or slight distortion can give a site a gradient or an asymmetry that the structure's symmetry forbids. Where it makes a site's atoms differ, the largest is given. An NQR line leaves out the hyperfine field of that order, which would split it.", "The remaining notes are on the crystal's structure and ground state.", "r²SCAN can give a metal moments that are too large, or that the real one lacks, and can choose the wrong order."], "caution": "Some of these results are doubtful; see the notes after them.", "structure": {"cell": {"a": 4.205, "c": 9.949}, "sites": [["La", "2g", 0, 0.5, 0.2564], ["Ni", "1a", 0, 0, 0], ["Ni", "2g", 0, 0.5, 0.6182], ["Pt", "1b", 0.5, 0.5, 0], ["Ge", "1c", 0.5, 0.5, 0.5], ["Ge", "1d", 0, 0, 0.5], ["Ge", "2g", 0, 0.5, 0.8607]], "relaxed_in": "r²SCAN", "starting_structure": "a calculated one from the Alexandria database"}, "values": {"sites": {"La": {"Vzz_1e21_V_per_m2": 2.11, "asymmetry": 0.7, "isotope": "139La", "quadrupole_coupling_size_MHz": 10.5, "highest_NQR_line_MHz": 2.13}, "Ni1": {"Vzz_1e21_V_per_m2": -6.37, "asymmetry": 0.0, "isotope": "61Ni", "quadrupole_coupling_size_MHz": 24.9, "highest_NQR_line_MHz": 12.5}, "Ni2": {"Vzz_1e21_V_per_m2": -1.63, "asymmetry": 0.08, "isotope": "61Ni", "quadrupole_coupling_size_MHz": 6.37, "highest_NQR_line_MHz": 3.19}, "Pt": {"Vzz_1e21_V_per_m2": -8.48, "asymmetry": 0.0, "Vzz_axis": "along c"}, "Ge1": {"Vzz_1e21_V_per_m2": -10.0, "asymmetry": 0.0, "isotope": "73Ge", "quadrupole_coupling_size_MHz": 47.4, "highest_NQR_line_MHz": 7.9}, "Ge2": {"Vzz_1e21_V_per_m2": -10.4, "asymmetry": 0.0, "isotope": "73Ge", "quadrupole_coupling_size_MHz": 49.1, "highest_NQR_line_MHz": 8.18}, "Ge3": {"Vzz_1e21_V_per_m2": -0.42, "asymmetry": 0.84, "isotope": "73Ge", "quadrupole_coupling_size_MHz": 2.0, "highest_NQR_line_MHz": 0.314}}}, "ground_state": {"method": "r²SCAN", "program": "our DFT code", "energy_above_hull_meV_per_atom": 3, "magnetic_order": "ferromagnetic", "kind_of_order_is_decided_in_this_method": false}, "notes_on_the_results": {"notes": ["By Löwdin's projections in our DFT code, Pt's d orbitals hold 8.95 electrons, and dxy + dx²−y² − (dxz + dyz)/2 − dz² is −0.03, with z along the axis of Vzz. These counts move charge from anions to cations, so they compare only between sites with like neighbours, and to about 0.03 electron. A positive imbalance makes Vzz more positive, but uneven p orbitals, which aren't counted, often outweigh it.", "The gradient at Pt is what is left of large parts that cancel.", "The gradient at Ni1 and Ni2 is less sure than the known error says. In our repeats of gradients over 0.3 × 10²¹ V/m² that passed our other checks, our DFT code's and VASP's sizes differed by over a quarter at 17 of 48 sites of Ni, against 4% of the sites of most other elements.", "At La, Ni1, Ni2, Ge1, Ge2 and Ge3, a coarser mesh of k-points may change the gradient by up to a quarter, or by 0.04 × 10²¹ V/m² where it is small.", "Where the asymmetry is near 1, Vzz's sign and axis say little.", "The remaining notes are on the crystal's structure and ground state.", "The magnetic order is undecided, since the lowest states are too close to rank with confidence."]}, "run_times": {"this_property": ["Our DFT code, r²SCAN single point with electric field gradients (10 atoms, 2,250 k-points, spin-polarised): 4.3 min on 16 vCPUs (Intel Xeon).", "Our DFT code, r²SCAN single point with electric field gradients on a coarser k-mesh as a check (10 atoms, 1,024 k-points, spin-polarised): 10 min on 4 vCPUs (Intel Xeon).", "Our DFT code, r²SCAN single point (10 atoms, 864 k-points, spin-polarised): 51 s on 16 vCPUs (AMD EPYC).", "Together these used 2.1 vCPU-hours."]}}